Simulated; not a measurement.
{"formula": "HgAt2O6", "space_group": "P2_1", "property": "relaxed structure and formation energy", "method": {"name": "r²SCAN", "program": "our DFT code", "known_error": "On oxides and halides in our tests, it missed measured formation enthalpies by 0.07 eV per atom and volumes by 1% on average."}, "notes": ["A learned potential took the relaxation's first steps, and DFT finished it. No distortion of lower symmetry was looked for, except any that an order of spins or orbitals brings, so the crystal may be unstable against one.", "The values with spin–orbit coupling rest on a further run, with no atom moved. All the others leave it out. In our tests on six compounds, our DFT code and VASP differed by 0.01 eV per atom on average in the coupling's effect on the formation energy.", "The hull is built from a list of measured and predicted phases of these elements, in the same method. Most of those were relaxed by a learned potential and then loosely by DFT, which in a few left the potential's cell as it was.", "A label such as At1 counts that element's sites, in the structure's order.", "Our list of phases has no other structure of this formula, so none was compared.", "Nearly all the compounds of At from which the hull is built are copies of like elements' compounds, so a missing competing phase is likelier than usual.", "Spin–orbit coupling, left out unless a result names it, is strong in At. In our r²SCAN tests it raised four astatides' formation energies by 0.2 eV per At atom, lowered KAtF₄'s by as much, and narrowed the astatides' gaps by up to 0.9 eV.", "Astatine has no stable isotope, so this crystal is radioactive.", "The gap in r²SCAN is typically 20 to 30% too narrow, by our tests.", "With spin–orbit coupling a gap in r²SCAN is usually too narrow, so it needn't be nearer the real one than the gap without."], "values": {"formation_energy_eV_per_atom": -0.38, "energy_above_hull_meV_per_atom": 0, "band_gap_eV": 2.86, "gap_is_direct": false, "least_direct_gap_eV": 2.88, "density_g_per_cm3": 8.65, "volume_Å3_per_atom": 15.28, "magnetic_order": "none", "formation_energy_with_spin_orbit_eV_per_atom": -0.254, "band_gap_with_spin_orbit_eV": 2.08, "least_direct_gap_with_spin_orbit_eV": 2.08, "dimensions_of_bonding": 3, "is_polar": true, "nearest_neighbours_Å": {"At–O": 1.95, "Hg–O": 2.19}, "neighbours": {"Hg": "7 O (2 at 2.19 to 2.22 and 5 at 2.49 to 2.74 Å, the nearest two 142° apart) [1 more O at 3.11 Å]", "At1": "5 O (3 at 1.95 to 2.00 and 2 at 2.38 to 2.47 Å)", "At2": "6 O (3 at 1.97 to 2.03 and 3 at 2.37 to 2.46 Å)", "O1, O4, O5 and O6": "2 At (1 at 1.95 to 2.03 and 1 at 2.37 to 2.47 Å) and 1 Hg at 2.53 to 2.74 Å", "O2": "1 At at 1.97 Å and 2 Hg at 2.19 and 2.49 Å", "O3": "2 At at 2.00 and 2.46 Å and 1 Hg at 2.22 Å"}, "lowest_mixture_of_other_formulas": [{"formula": "At2O5", "space_group": "P2_1/c", "share_of_atoms": 0.778, "formation_energy_eV_per_atom": -0.33, "structure_is_by_analogy": true}, {"formula": "HgO", "space_group": "Pnma", "share_of_atoms": 0.222, "formation_energy_eV_per_atom": -0.403, "structure_is_from": "the Materials Project"}], "energy_above_that_mixture_meV_per_atom": -34}, "structure": {"cell": {"a": 5.709, "b": 5.522, "c": 8.894, "beta": 101.16}, "sites": [["Hg", "2a", 0.078, 0, 0.167], ["At", "2a", 0.2707, 0.4701, 0.554], ["At", "2a", 0.4751, 0.5124, 0.1588], ["O", "2a", 0.018, 0.6959, 0.5784], ["O", "2a", 0.1684, 0.351, 0.0779], ["O", "2a", 0.2085, 0.3078, 0.7436], ["O", "2a", 0.3501, 0.6889, 0.327], ["O", "2a", 0.3524, 0.7847, 0.0191], ["O", "2a", 0.4817, 0.1983, 0.3407]], "relaxed_in": "r²SCAN", "before_relaxation": {"source": "a guess, made by putting other elements into another crystal's structure, with its cell estimated from like compounds, by learned potentials and a fit to DFT's volumes", "space_group": "P2_1", "cell": {"a": 5.771, "b": 5.498, "c": 8.88, "beta": 102.37}, "sites": [["Hg", "2a", 0.0734, 0, 0.1716], ["At", "2a", 0.2696, 0.48, 0.549], ["At", "2a", 0.4668, 0.5143, 0.1563], ["O", "2a", 0.0181, 0.7024, 0.5871], ["O", "2a", 0.1645, 0.3406, 0.068], ["O", "2a", 0.2215, 0.3068, 0.7402], ["O", "2a", 0.3251, 0.6968, 0.3173], ["O", "2a", 0.3454, 0.7879, 0.0107], ["O", "2a", 0.4712, 0.2087, 0.3462]]}}, "notes_on_the_results": {"notes": ["Through its 7 O, Hg shares edges with 3 At, and corners with 2 Hg and 6 At. Through its 5 O, At1 shares an edge with 1 Hg, and corners with 3 Hg and 5 At (At–O–At 111 to 144°). Through its 6 O, At2 shares edges with 2 Hg, and corners with 3 Hg and 5 At (At–O–At 111 to 135°).", "The formation energy is relative to solid Hg, solid At₂ (a calculated form, as the solid has never been made) and O₂ molecules.", "The relaxed crystal is itself among the listed phases, one built by analogy with a form of HgI₂O₆.", "No moments survive from a start with parallel spins.", "The band gap is indirect, from the zone-boundary point k = (0.5, 0, −0.5) to a point near k = (0.44, 0, 0.33). At their nearest, the two edges' k-points lie 0.15 Å⁻¹ apart. The least direct gap lies at a point near k = (0.46, 0, −0.6). Here k is in the reciprocal axes of the conventional cell."]}, "run_times": {"relaxation_and_ground_state": ["The learned potential PET-MAD, first guess at the structure, which DFT may not use (18 atoms): 14 s on 4 vCPUs (Intel Xeon).", "Our DFT code, r²SCAN single point, 2 runs (18 atoms): 26 s (24 k-points) and 2.8 min (36 k-points, spin-polarised) on 4 vCPUs (Intel Xeon).", "Our DFT code, r²SCAN single point (18 atoms, 160 k-points): 20 s on 16 vCPUs (Intel Xeon).", "Our DFT code, r²SCAN relaxation (18 atoms, 36 k-points, 25 steps): 4.0 min on 16 vCPUs (Intel Xeon).", "Our DFT code, r²SCAN single point with band energies (18 atoms, 36 k-points, bands at 91 k-points): 40 s on 16 vCPUs (Intel Xeon).", "Our DFT code, r²SCAN single point with band energies (18 atoms, 36 k-points, bands at 26 k-points): 69 s on 4 vCPUs (Intel Xeon).", "Our DFT code, r²SCAN+SOC single point with band energies, 2 runs (18 atoms, 24 k-points): 1.9 min (bands at 15 k-points) and 14 min (with a search for the band edges over many further k-points) on 16 vCPUs (Intel Xeon).", "Together these used 5.8 vCPU-hours."]}}